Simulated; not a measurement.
{"subject": "Diffusion of one Al adatom on Nb(100)", "series": ["Adatoms on Nb(100), in which the adatom changes", "Al adatoms on metals' bcc (100) faces, in which the substrate's metal changes"], "substrate": "The cell has Nb₉₆ and one adatom, in 13.17 × 13.17 Å at 90°, and is 23.7 Å high. It was cut from the bcc crystal (a = 3.294 Å in r²SCAN+rVV10), and its lowest 32 atoms are held. The clean slab was relaxed in each semilocal method, also from one random shake, which found nothing lower by over 0.02 eV. No other reconstruction was tried, whatever the real face does.", "method": {"r²SCAN+rVV10": "Plane-wave PAW in the DFT code, with a cutoff of 450 eV (the middle of a smooth one), 3 × 3 k-points centred on Γ, Gaussian smearing of 0.15 eV extrapolated to zero, and a dipole correction. Sites and saddles were run without spin, unless a test of each found a lower magnetic state. Each site and saddle is converged to 0.03 eV/Å on DFT's own forces, and each saddle's DFT curvature along its path is negative or nearly zero, unless a doubt says otherwise. Forces had an SCF tolerance of 1e-6 eV an atom, which is looser than the default. Each energy had the default, and the program's search for lower electronic states.", "PBEsol": "Converged in the same way at its own lattice constant (-0.7%), with a cutoff of 420 eV. Its points began at r²SCAN+rVV10's, and it had no search of its own for other sites or paths.", "RPBE": "Converged in the same way at its own lattice constant (+1.1%), with a cutoff of 420 eV. Its points began at r²SCAN+rVV10's, and it had no search of its own for other sites or paths.", "search": "The learned potential PET-MAD-S v1.6.0, corrected to this case's 20 r²SCAN+rVV10 points, proposed the structures. From 5 unlike places it found 1 site and traced 1 path between sites, and 2 exchanges with one surface atom, of which DFT followed the lowest if it came within about 0.6 eV of the hops. Every energy here is DFT's, but which sites a saddle joins, and the stability of each point in other directions, rest on that corrected potential.", "left_out": "The energies have no zero-point or thermal part, and no spin–orbit coupling. The cell is neutral, and the surface has no defects but those named."}, "known_errors": ["Against 87 measured barriers on flat faces, mostly of metals, r²SCAN+rVV10's median error is 26% (0.08 eV), more often too high than too low, which misses our mark of 20%. Between cases that share an adatom or a substrate and differ by over 0.1 eV, it has the right order in 169 of 186 pairs, with a mean error of 47% of the mean difference. The measurements have errors too, and those of different laboratories sometimes differ severalfold. On the 67 that all three have, the median errors are 25% in r²SCAN+rVV10, 26% in PBEsol and 19% in RPBE.", "Against 26 measured adsorption energies of metal atoms, nearly all on metals, r²SCAN+rVV10's median error is 26% (0.53 eV; always guessing the measured median gives 15%), and it binds too strongly in 21. That misses our mark of 10%.", "A harder search from other starts, begun on another potential, was made for 24 random cases of this sort. It changed none of 31 barriers by over 0.03 eV, and 2 more had a value in only one of the searches. Rearranged structures are only met by chance, and it met one over 0.1 eV below the usual search's lowest in 1 of those cases. In one its lowest site was 1.6 eV (20%) higher.", "In 15 random cases on flat metals, two more layers with a finer k-mesh and more vacuum changed barriers by a mean of 0.01 eV (2% of their mean size) and at most 0.03 eV, and adsorption energies by a mean of 0.04 eV (1% or less of their mean size) and at most 0.14 eV. In 1 case the larger cell gave no barrier. In one more the two cells' lowest sites were unlike structures, 2.8 eV apart.", "In 11 random cases on flat metals, a wider cell changed barriers by a mean of 0.01 eV (3% of their mean size) and at most 0.07 eV, and adsorption energies by a mean of 0.04 eV (1% of their mean size) and at most 0.11 eV. In one more the two cells' lowest sites were unlike structures, 1.1 eV apart."], "meanings": "An adsorption energy is from the clean slab and the free atom, and is negative where the atom binds. A barrier for hopping is the highest saddle on the lowest route that was found from the adatom's lowest site to a copy of it, less that site's energy. A structure counts as rearranged, and not as a site, if an atom of the slab has left its place, or if the adatom lies over 2 Å below where it would touch the slab from above (by covalent radii). In an exchange the adatom takes a surface atom's place, and that atom becomes the adatom. Its barrier also counts from the lowest site.", "energies_eV": {"barrier for hopping, in the easiest direction": {"r²SCAN+rVV10": 1.216, "PBEsol": 1.149, "RPBE": 1.125}, "barrier for exchange with a surface atom": {"r²SCAN+rVV10": 1.398, "PBEsol": 1.292, "RPBE": 1.272}, "adsorption energy": {"r²SCAN+rVV10": -4.537, "PBEsol": -4.541, "RPBE": -3.843}}, "agreement_between_methods": ["The barrier for hopping spans 0.091 eV among these 3 methods, or 8% of their mean size.", "The adsorption energy spans 0.698 eV among these 3 methods, or 16% of their mean size.", "Of the easiest hop and exchange, the easiest hop is lower in r²SCAN+rVV10, PBEsol and RPBE.", "They agree on the sign of each energy that more than one of them gives."], "rates_per_second": {"about": "At 25, 100, 250 and 400 °C, for crossing one copy of that saddle from the site that its barrier counts from, by transition-state theory with no tunnelling or recrossing. Every method takes r²SCAN+rVV10's prefactors, which treat the adatom alone, on a held slab, as a quantum harmonic oscillator. The prefactors haven't been checked against measurements, and an error of 0.1 eV in a barrier changes a rate 49-fold at 25 °C and 5.6-fold at 400 °C.", "hopping, in the easiest direction": {"prefactor": "7.6e12, 7.4e12, 7.3e12, 7.3e12 (from vibrations of 7.0, 7.0 and 7.7 THz at the site, and 6.1 and 8.5 THz across the saddle)", "r²SCAN+rVV10": "2.1e-8, 2.8e-4, 1.4e1, 5.7e3", "PBEsol": "2.9e-7, 2.3e-3, 6.3e1, 1.8e4", "RPBE": "7.3e-7, 4.8e-3, 1.1e2, 2.8e4", "fastest_over_slowest": "35, 17, 7.5, 4.8"}, "exchange with a surface atom": {"prefactor": "7.6e12, 7.4e12, 7.3e12, 7.3e12 (assumed to be that for hopping in the easiest direction, so these rates may be tenfold off or more)", "r²SCAN+rVV10": "1.8e-11, 9.8e-7, 2.5e-1, 2.5e2", "PBEsol": "1.1e-9, 2.6e-5, 2.6e0, 1.5e3", "RPBE": "2.4e-9, 4.9e-5, 4.1e0, 2.2e3", "fastest_over_slowest": "1.3e2, 50, 16, 8.8"}}, "routes_in_r²SCAN+rVV10": {"barrier for hopping, in the easiest direction": "Routes of this height span the whole plane. On the corrected potential one of them has 1 move, of 3.3 Å, and advances by (0.0, 3.3) Å.", "barrier for exchange with a surface atom": "On the corrected potential the Nb atom that is pushed out ends 4.8 Å from where the adatom was."}, "sites_and_saddles_in_r²SCAN+rVV10": {"lowest site": {"place": "a fourfold hollow", "nearest_neighbours_A": "4 Nb at 2.74, 1 Nb at 2.92", "height_over_the_clean_slab's_outermost_atom_A": 1.48, "most_displaced_atom_of_the_slab": "Nb, by 0.08 Å", "adatom's_Bader_charge_e": -0.1, "adatom's_Hirshfeld_moment_muB": 0.0, "change_in_the_work_function_eV": 0.24, "atoms_around_the_adatom_A": "Al 0.00 0.00 0.00; Nb 1.66 1.67 -1.40; Nb -1.66 1.67 -1.40; Nb -1.67 -1.66 -1.40; Nb 1.67 -1.66 -1.40; Nb 0.00 0.00 -2.92"}, "saddle of the hop": {"energy_over_the_lowest_site_eV": 1.216, "place": "a bridge", "nearest_neighbours_A": "2 Nb at 2.59", "height_over_the_clean_slab's_outermost_atom_A": 1.49, "most_displaced_atom_of_the_slab": "Nb, by 0.53 Å", "adatom's_Bader_charge_e": 0.1, "adatom's_Hirshfeld_moment_muB": 0.0, "change_in_the_work_function_eV": 0.2, "adatom's_rough_share_of_the_motion_along_the_path": 0.93, "atoms_around_the_adatom_A": "Al 0.00 0.00 0.00; Nb 2.17 0.00 -1.42; Nb -2.17 0.00 -1.42; Nb 0.00 -1.56 -2.83; Nb 0.00 1.56 -2.83; Nb 1.66 3.14 -1.47; Nb 1.66 -3.14 -1.47; Nb -1.66 3.14 -1.47; Nb -1.66 -3.14 -1.47"}, "saddle of the exchange": {"energy_over_the_lowest_site_eV": 1.398, "nearest_neighbours_A": "1 Nb at 2.64, 1 Nb at 2.74, 2 Nb at 2.80", "height_over_the_clean_slab's_outermost_atom_A": 0.85, "most_displaced_atom_of_the_slab": "Nb, by 1.67 Å, with its neighbours 1 Nb at 2.57, 2 Nb at 2.63, 1 Al at 2.74, 1 Nb at 3.03 Å", "adatom's_Bader_charge_e": -0.16, "adatom's_Hirshfeld_moment_muB": 0.0, "change_in_the_work_function_eV": 0.19, "adatom's_rough_share_of_the_motion_along_the_path": 0.4, "atoms_around_the_adatom_A": "Al 0.00 0.00 0.00; Nb 0.79 0.79 -2.39; Nb -1.94 -1.94 -0.08; Nb -0.87 2.55 -0.78; Nb 2.55 -0.87 -0.78; Nb 0.65 -2.43 -2.10; Nb -2.43 0.65 -2.10; Nb 2.25 2.25 -0.85; Nb -0.88 -0.88 -3.93"}, "end of the exchange": {"nearest_neighbours_A": "2 Nb at 2.79, 3 Nb at 2.82, 3 Nb at 3.16, 2 Nb at 3.26", "height_over_the_clean_slab's_outermost_atom_A": 0.11, "most_displaced_atom_of_the_slab": "Nb, by 2.90 Å, with its neighbours 2 Nb at 2.52, 1 Nb at 2.61 Å", "place": "in the place of the atom that it pushed out", "adatom's_Bader_charge_e": -0.01, "adatom's_Hirshfeld_moment_muB": 0.0, "change_in_the_work_function_eV": -0.03, "atoms_around_the_adatom_A": "Al 0.00 0.00 0.00; Nb -1.60 -1.61 -1.61; Nb -1.70 -1.70 1.41; Nb -1.61 1.71 -1.57; Nb 1.71 -1.61 -1.57; Nb 1.68 1.68 -1.52; Nb -0.13 -3.15 0.08; Nb -3.15 -0.13 0.08; Nb 0.06 0.06 -3.16; Nb 3.26 -0.02 -0.07; Nb -0.01 3.26 -0.07"}}, "clean_surface": {"work_function_eV": {"r²SCAN+rVV10": 3.64, "PBEsol": 3.66, "RPBE": 3.39}, "top_layer's_d_band_centre_from_the_Fermi_level_eV": {"r²SCAN+rVV10": {"Nb": 0.66}}}, "free_atom": {"moment_muB": {"r²SCAN+rVV10": 1.0, "PBEsol": 1.0, "RPBE": 1.0}}, "run_times": ["r²SCAN+rVV10 relaxation of a bulk metal in the DFT code (1 atoms): 10 s on 8 vCPUs (AMD EPYC).", "r²SCAN+rVV10 relaxation of a clean slab (96 atoms): 1,505 s on 16 vCPUs (AMD EPYC).", "search for sites and paths on the learned potential PET-MAD-S v1.6.0 (97 atoms): 230 s on 8 vCPUs (AMD EPYC).", "r²SCAN+rVV10 single points that steer the search in the DFT code, 3 runs (97 atoms): 14 to 30 s each on one H100.", "search for sites and paths on the learned potential PET-MAD-S v1.6.0, corrected to the DFT points so far, 3 runs (97 atoms): 131 to 314 s each on 8 vCPUs (AMD EPYC, Intel Xeon).", "r²SCAN+rVV10 points that settle a minimum, and its search for lower states, in the DFT code, 2 runs (97 atoms): 96 to 99 s each on one H100.", "r²SCAN+rVV10 points that settle a saddle, and its search for lower states, in the DFT code, 2 runs (97 atoms): 102 to 139 s each on one H100.", "r²SCAN+rVV10 single point of a clean slab, with the search for lower states, in the DFT code (96 atoms): 2,869 s on 16 vCPUs (Intel Xeon).", "r²SCAN+rVV10 states of a free atom in the DFT code (1 atoms): 222 s on 8 vCPUs (AMD EPYC).", "r²SCAN+rVV10 single points for the adatom's vibrations in the DFT code, 2 runs (97 atoms): 24 to 36 s each on one H100.", "PBEsol relaxation of a bulk metal in the DFT code (1 atoms): 8 s on 8 vCPUs (AMD EPYC).", "PBEsol relaxation of a clean slab, 2 runs (96 atoms): 76 to 498 s each on 16 vCPUs (Intel Xeon).", "PBEsol single point of a clean slab, with the search for lower states, in the DFT code (96 atoms): 527 s on 16 vCPUs (Intel Xeon).", "PBEsol states of a free atom in the DFT code (1 atoms): 65 s on 8 vCPUs (AMD EPYC).", "PBEsol points that settle a minimum, and its search for lower states, in the DFT code (97 atoms): 33 s on one H100.", "PBEsol points that settle a saddle, and its search for lower states, in the DFT code, 2 runs (97 atoms): 43 to 52 s each on one H100.", "RPBE relaxation of a bulk metal in the DFT code (1 atoms): 8 s on 8 vCPUs (AMD EPYC).", "RPBE relaxation of a clean slab, 2 runs (96 atoms): 34 to 669 s each on 16 vCPUs (AMD EPYC).", "RPBE single point of a clean slab, with the search for lower states, in the DFT code (96 atoms): 440 s on 16 vCPUs (AMD EPYC).", "RPBE states of a free atom in the DFT code (1 atoms): 41 s on 8 vCPUs (AMD EPYC).", "RPBE points that settle a minimum, and its search for lower states, in the DFT code (97 atoms): 32 s on one H100.", "RPBE points that settle a saddle, and its search for lower states, in the DFT code, 2 runs (97 atoms): 43 to 45 s each on one H100."]}